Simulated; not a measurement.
{"formula": "Ba2Gd2Co4O11", "space_group": "P2/m", "property": "Mössbauer parameters", "of": {"nucleus": "155Gd"}, "method": {"name": "r²SCAN", "program": "dft", "known_error": "In our tests its isomer shifts missed 17 measured ones by 0.02 mm/s on average, of a range of 0.7."}, "notes": ["The parameters are for atoms at rest. Velocities are for the γ ray of 86.5 keV. They are calculated without the U, on the structure and in the magnetic order that r²SCAN+U gave. The coupling is eQVzz, for the ground level's tabulated quadrupole moment Q of +1270 mb (Stone, IAEA, INDC(NDS)-0833, 2021).", "The isomer shift is against a source in SmPd₃, from the density at the nucleus by a straight line that is fitted to the measured shifts of 17 sites. Thirteen of those sites are in closely related silicides, and none is in an oxide. In our tests on three metals, Vzz was 0.4 to 1.6 times the measured one.", "Spin–orbit coupling is left out, which can move the gradients at and beside Gd. In our tests it moved some heavy elements' by next to nothing, and Bi's in Bi₂Se₃ by over half.", "The gradients are those of the magnetic state, whose order, uneven filling of the orbitals or slight distortion can give a site a gradient or an asymmetry that the structure's symmetry forbids.", "The remaining notes are on the crystal's structure and ground state.", "r²SCAN+U can choose the wrong magnetic order, or give one to a crystal that really has none.", "With a U, an order of the d orbitals can distort a crystal far more than it really does."], "caution": "The crystal's structure or ground state is in some doubt; see the notes after the results.", "structure": {"cell": {"a": 7.612, "b": 3.911, "c": 7.815, "beta": 90.27}, "sites": [["Ba", "2m", 0.0002, 0, 0.7504], ["Gd", "2m", 0.4974, 0, 0.7717], ["Co", "2n", 0.2528, 0.5, 0.0012], ["Co", "2n", 0.2571, 0.5, 0.4992], ["O", "1b", 0, 0.5, 0], ["O", "1e", 0.5, 0.5, 0], ["O", "1f", 0, 0.5, 0.5], ["O", "2m", 0.2746, 0, 0.9999], ["O", "2m", 0.3062, 0, 0.5025], ["O", "2n", 0.2984, 0.5, 0.7295], ["O", "2n", 0.3048, 0.5, 0.2723]], "relaxed_in": "r²SCAN+U (U = 2.3 eV on Co)", "starting_structure": "a calculated one from the Materials Project"}, "values": {"sites": {"Gd": {"isomer_shift_mm_per_s": 0.63, "quadrupole_coupling_mm_per_s": 1.28, "Vzz_1e21_V_per_m2": 2.92, "asymmetry": 0.43, "Vzz_axis": "at 26° to its shortest bond (to O)"}}}, "ground_state": {"method": "r²SCAN+U", "program": "dft", "energy_above_hull_meV_per_atom": 54, "magnetic_order": "antiferromagnetic", "kind_of_order_is_decided_in_this_method": false}, "notes_on_the_results": {"notes": ["No hyperfine field is given, since in our tests at Eu and Gd its contact part was 3 to 8 times the whole measured field.", "The remaining notes are on the crystal's structure and ground state.", "The crystal's structure is within 0.1 Å of space group Pmmm.", "The crystal's relaxation began in space group Pmmm with 19 atoms in the primitive cell, and didn't keep that symmetry.", "The magnetic order is undecided, since the lowest states are too close to rank with confidence.", "The electrons with a U may settle in several states, and this is the lowest that a search found in this cell.", "The crystal comes out as a metal with its U, which suits insulators: a U favours moments, and an order of charges or orbitals that would open a gap can be missed."]}, "run_times": {"this_property": ["r²SCAN single point, 2 runs (38 atoms, spin-polarised): 5.7 min (24 k-points) and 11 min (200 k-points) on 16 vCPUs (AMD EPYC).", "r²SCAN single point with electric field gradients, 2 runs (38 atoms, spin-polarised): 11 min (112 k-points) and 16 min (224 k-points) on 16 vCPUs (AMD EPYC).", "Together these used 12 vCPU-hours."]}}